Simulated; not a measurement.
{"formula": "Cs2NaAl3F12", "space_group": "R-3m", "property": "orbital make-up of the electronic states", "method": {"name": "r²SCAN, with Löwdin's projections of the states", "program": "our DFT code", "known_error": "In our tests on 61 crystals, our DFT code and VASP agreed within 0.05 eV on a centre and 1 point on a share nine times in ten, but another choice of orbitals often changes a share by 10 to 60% of itself, and typically moves a centre by 0.1 eV, or by 0.3 for an early metal's d and 0.7 for a metal's p."}, "notes": ["Our DFT code projects the states on free atoms' orbitals, made orthogonal by Löwdin's method, and our own script averages over energy, so counts and shares are approximate.", "A shell's centre is the mean energy of the middle 80% of its filled states, over all its element's atoms, and its marks are the means around their 10% and 90% points. Its count includes its share of the bonds, so a formally empty shell has one too.", "What a shell has below the lowest energy that is counted, as in the 2s bands of N, O and F, is left out, so its count can be short.", "Energies are from the valence-band top, and states are counted down to −12 eV, or −17 for Cs 5p. A shell may have gaps between its marks, so its centre is a mean and needn't be a level. Weight in a distant band can pull a mark far out, and the centre too.", "The shares of the highest filled and the lowest empty state are means over any states that are degenerate with them. Those within 0.3 eV can differ, since a flatter band nearby can outweigh that state.", "The empty d shell of Cs isn't projected on, so the other atoms' shares take in part of that weight.", "These states are calculated without spin–orbit coupling, which would split Cs 5p.", "The remaining notes are on the crystal's structure and ground state.", "The gap of a halide in r²SCAN is typically 25 to 35% too narrow, by our tests."], "caution": "Some of these results are doubtful; see the notes after them.", "structure": {"cell": {"a": 7.026, "c": 18.229}, "sites": [["Cs", "6c", 0, 0, 0.3785], ["Na", "3a", 0, 0, 0], ["Al", "9d", 0.5, 0, 0.5], ["F", "18h", 0.1251, 0.8749, 0.173], ["F", "18h", 0.1545, 0.8455, 0.9295]], "relaxed_in": "r²SCAN", "starting_structure": "a measured one from the Crystallography Open Database"}, "values": {"filled_shells": {"Cs 5p": {"electrons_per_atom": 5.9, "centre_eV": -4.22, "lower_mark_eV": -4.5, "upper_mark_eV": -3.0}, "Al 3p": {"electrons_per_atom": 0.5, "centre_eV": -3.54, "lower_mark_eV": -5.0, "upper_mark_eV": -1.3}, "F 2p": {"electrons_per_atom": 5.7, "centre_eV": -1.71, "lower_mark_eV": -4.3, "upper_mark_eV": -0.2}}, "shares_within_0.3_eV_of_the_valence_band_top_percent": {"F 2p": 99, "the rest": 1}, "shares_within_0.3_eV_of_the_conduction_band_bottom_percent": {"F 2p": 1, "Al 3p": 1, "the rest": 98}, "shares_of_the_highest_filled_state_percent": {"F 2p": 99, "the rest": 1}, "shares_of_the_lowest_empty_state_percent": {"the rest": 100}}, "ground_state": {"method": "r²SCAN", "program": "our DFT code", "energy_above_hull_meV_per_atom": 0, "magnetic_order": "none"}, "notes_on_the_results": {"notes": ["The highest energy at which Cs 5p holds most of the states is −4.00 eV, with no empty range between that and the next filled states.", "The rest of the states lies in shells that aren't named, such as most elements' outer s, or in no orbital, as between the atoms. At the conduction-band bottom it is so large that the named shells are a poor description. Most metals' empty p shells aren't projected on, so their neighbours' counts and shares take in part of that weight."]}, "run_times": {"this_property": ["Our DFT code, r²SCAN single point with density of states (18 atoms, 5×5×5 k-mesh, 10×10×10 k-mesh for the density of states): 14 s on 16 vCPUs (AMD EPYC)."]}}